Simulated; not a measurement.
{"formula": "Y2CoGeO6", "space_group": "P2_1/c", "property": "band gap", "method": {"name": "HSE06, without phonons or spin–orbit coupling", "program": "dft", "known_error": "In our tests on 44 magnetic insulators of 3d metals, HSE06 missed the measured gap, mostly an edge of absorption, by 0.7 eV on average, and was usually too wide."}, "notes": ["Whether the gap is direct is judged in the zone of the magnetic cell, which is twice as large as the crystal's primitive cell and folds its bands.", "Excitations within a partly filled d shell can absorb light far below this gap.", "The remaining notes are on the crystal's structure and ground state.", "r²SCAN+U can choose the wrong magnetic order, or give one to a crystal that really has none."], "structure": {"cell": {"a": 5.263, "b": 5.591, "c": 9.149, "beta": 124.62}, "sites": [["Y", "4e", 0.2293, 0.0707, 0.7493], ["Co", "2a", 0, 0, 0], ["Ge", "2d", 0.5, 0, 0.5], ["O", "4e", 0.1544, 0.1821, 0.4481], ["O", "4e", 0.2627, 0.7108, 0.4397], ["O", "4e", 0.3731, 0.0396, 0.2621]], "relaxed_in": "r²SCAN+U (U = 2.3 eV on Co)", "starting_structure": "a calculated one from the Alexandria database"}, "values": {"band_gap_eV": 4.42, "gap_type": "direct", "least_direct_gap_eV": 4.42, "sizes_of_the_largest_moments_within_atomic_spheres_μB": {"Co": 2.62}}, "ground_state": {"method": "r²SCAN+U", "program": "dft", "energy_above_hull_meV_per_atom": 0, "band_gap_eV": 3.3, "magnetic_order": "antiferromagnetic"}, "run_times": {"this_property": ["HSE06 single point with band energies (40 atoms, 18 k-points, bands at 6 k-points, spin-polarised): 2.0 min on 32 vCPUs (AMD EPYC)."]}}